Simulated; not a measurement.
{"formula": "CaCdBr4", "space_group": "C2/m", "property": "band gap", "method": {"name": "HSE06, without phonons or spin–orbit coupling, but for the values that name the coupling", "program": "dft"}, "notes": ["The change that spin–orbit coupling makes to the gap is from HSE06 made self-consistent with it."], "values": {"band_gap_eV": 4.24, "gap_type": "direct", "valence_top_at": "Γ", "conduction_bottom_at": "Γ", "least_direct_gap_eV": 4.24, "band_gap_with_spin_orbit_eV": 4.12, "least_direct_gap_with_spin_orbit_eV": 4.12}, "structure": {"cell": {"a": 14.422, "b": 4.097, "c": 7.068, "beta": 119.14}, "sites": [["Ca", "2a", 0, 0, 0], ["Cd", "2d", 0, 0.5, 0.5], ["Br", "4i", 0.1248, 0, 0.4682], ["Br", "4i", 0.3744, 0, 0.0514]], "relaxed_in": "r²SCAN+rVV10", "starting_structure": "a calculated one from the Alexandria database"}, "ground_state": {"method": "r²SCAN+rVV10", "program": "dft", "energy_above_hull_meV_per_atom": 12, "band_gap_eV": 3.58, "magnetic_order": "none"}, "notes_on_the_results": {"on_the_method": {"known_error": "In our tests on ten ionic halides to which it gave 4 to 6 eV, HSE06 was 1.1 to 2.6 eV narrower than the measured band gap."}}, "run_times": {"this_property": ["HSE06 single point with band energies (6 atoms, 36 k-points, bands at 5 k-points): 9 s on 16 vCPUs (Intel Xeon).", "r²SCAN+SOC single point with band energies (6 atoms, 45 k-points, with a search for the band edges over many further k-points): 7 s on 16 vCPUs (Intel Xeon).", "HSE06+SOC single point (6 atoms, 36 k-points): 34 s on 16 vCPUs (Intel Xeon).", "r²SCAN single point, 2 runs (6 atoms): 4 s (48 k-points) and 13 s (225 k-points) on 4 vCPUs (Intel Xeon).", "r²SCAN single point with band energies, 2 runs (6 atoms, 48 k-points): 8 s (bands at 13 k-points) and 14 s (bands at 104 k-points) on 4 vCPUs (Intel Xeon).", "Together these used 16 vCPU-minutes."]}}